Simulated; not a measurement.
{"formula": "LaVO4", "space_group": "P4/nbm", "property": "relaxed structure and formation energy", "method": {"name": "r²SCAN", "program": "dft", "known_error": "On oxides and halides in our tests, it missed measured formation enthalpies by 0.07 eV per atom and volumes by 1% on average. Its competing phases and elements may have used any of our builds. Put on one zero, their energies agreed within 0.13 meV per atom in nine of ten, but about one magnetic run in fifty ended in another state."}, "notes": ["The hull is built from a list of measured and predicted phases of these elements, in the same method. Most of those were relaxed by a learned potential and then loosely by DFT, which in a few left the potential's cell as it was.", "In our tests the cohesive energies of 22 transition metals missed by 0.4 eV per atom on average, and a compound carries its elements' errors in proportion.", "The formation energy is relative to double hcp La, bcc V and O₂ molecules.", "In our tests on thirteen oxides of pentavalent V, the gap in r²SCAN was from 13% narrower than the measured one to 30% wider, and more often wider."], "caution": "Some of these results are doubtful; see the notes after them.", "values": {"formation_energy_eV_per_atom": -3.218, "energy_above_hull_meV_per_atom": 69, "cohesive_energy_eV_per_atom": 6.55, "band_gap_eV": 2.93, "gap_is_direct": false, "least_direct_gap_eV": 2.97, "density_g_per_cm3": 5.25, "volume_Å3_per_atom": 13.37, "magnetic_order": "none", "dimensions_of_bonding": 3, "is_polar": false, "nearest_neighbours_Å": {"V–O": 1.72, "La–O": 2.53}, "neighbours": {"La": "8 O at 2.53 Å [LaO₈ square antiprism]", "V": "4 O at 1.72 Å [VO₄ tetrahedron, angles 101 to 114°]", "O": "1 V at 1.72 Å and 2 La at 2.53 Å"}, "shortest_distances_of_other_pairs_Å": {"La–V": 3.76}, "lowest_mixture_of_other_formulas": [{"formula": "LaV3O9", "space_group": "P2_1/m", "share_of_atoms": 0.523, "formation_energy_eV_per_atom": -2.836, "structure_is_from": "the Materials Project"}, {"formula": "La11V4O26", "space_group": "P-1", "share_of_atoms": 0.471, "formation_energy_eV_per_atom": -3.462, "structure_is_from": "the Materials Project"}, {"formula": "O2", "space_group": "C2/m", "share_of_atoms": 0.006, "formation_energy_eV_per_atom": -0.028, "structure_is_from": "the Materials Project"}], "energy_above_that_mixture_meV_per_atom": -103}, "measured": ["Measured on LaVO4 (monoclinic monazite, P21/c): band gap 3.5 eV (powder).", "Measured on LaVO4 (monoclinic monazite, P21/c): band gap 3.4 eV (powder, 300 K, diffuse reflectance).", "Measured on LaVO4 (P21/c): volume 13.91 Å³/atom (diffraction).", "Measured on LaVO4 (P21/c): volume 13.90 Å³/atom (293 K, diffraction)."], "structure": {"origin_choice": 2, "cell": {"a": 5.789, "c": 4.788}, "sites": [["La", "2a", 0.25, 0.25, 0], ["V", "2d", 0.75, 0.25, 0.5], ["O", "8m", 0.0877, 0.9123, 0.2705]], "relaxed_in": "r²SCAN", "before_relaxation": {"source": "a guess, made by putting other elements into a known structure and scaling its cell", "space_group": "P2/c", "cell": {"a": 5.055, "b": 5.578, "c": 5.523, "beta": 95.66}, "sites": [["La", "2e", 0, 0.2262, 0.25], ["V", "2f", 0.5, 0.7117, 0.25], ["O", "4g", 0.2506, 0.0816, 0.5977], ["O", "4g", 0.2806, 0.4386, 0.9841]]}}, "notes_on_the_results": {"notes": ["DFT reaches this structure both by itself and after a learned potential has taken the relaxation's first steps. No distortion of lower symmetry was looked for, except any that an order of spins or orbitals brings, so the crystal may be unstable against one.", "The crystal's relaxation began in space group P2/c with 12 atoms in the primitive cell, and ended within 0.03 Å of the higher symmetry of space group P4/nbm.", "Through its 8 O, La shares edges with 4 La, and corners with 8 V. Through its 4 O, V shares corners with 8 La.", "The crystal lies 69 meV per atom above another structure of this formula, one from the Materials Project in space group I4_1/amd. That structure has a formation energy of −3.287 eV per atom and 15.2 Å³ per atom, and is listed with 12 atoms in its primitive cell. On its own mesh of k-points, that structure's gap is 3.5 eV in r²SCAN. The Materials Project or the COD lists a sample in that space group.", "Another structure of this formula, a measured one (COD 2300278) in space group P2_1/c, lies 59 meV per atom below the crystal.", "No moments survive from a start with parallel spins.", "The band gap is indirect, from Z to Γ. The least direct gap lies at Γ."]}, "run_times": {"relaxation_and_ground_state": ["The learned potential PET-OMat, first guess at the structure, which DFT may not use (12 atoms): 12 s on 4 vCPUs (AMD EPYC).", "r²SCAN single point, 2 runs (12 atoms, spin-polarised): 12 s (54 k-points) and 14 s (60 k-points) on 4 vCPUs (AMD EPYC).", "r²SCAN relaxation, 4 runs (12 atoms): from 9 s (36 k-points, 2 steps) to 15 s (54 k-points, 4 steps) on 4 vCPUs (AMD EPYC), summing to 51 s.", "r²SCAN relaxation (12 atoms, 240 k-points, 2 steps): 11 s on 16 vCPUs (AMD EPYC).", "r²SCAN single point with band energies (12 atoms, 54 k-points, bands at 129 k-points): 11 s on 16 vCPUs (AMD EPYC).", "r²SCAN single point with band energies, 3 runs (12 atoms, 54 k-points): from 8 s (bands at 11 k-points) to 8 s (bands at 6 k-points) on 4 vCPUs (AMD EPYC), summing to 24 s.", "Together these used 13 vCPU-minutes."]}}